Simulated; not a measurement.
{"formula": "KEuMo2O8", "space_group": "P-1", "property": "Bader charges", "method": {"name": "r²SCAN, with Bader's analysis of the density", "program": "our DFT code", "known_error": "In our tests on over 100 crystals, our DFT code's and VASP's mean charges of an element differed by 0.01 e in the median, and by about 0.3 e at most, in perchlorates, where our DFT code's match a calculation with all the electrons."}, "notes": ["Sites are numbered by element in the order of the structure's list, and are given only where an element's atoms differ by 0.05 e or more.", "A Bader charge is not an oxidation state: in a salt it's usually smaller, and in an alloy it also counts how the atoms share the space.", "Our own script averages the atoms' charges, and gives any maximum of the density on a bond between two like atoms of a non-metal or metalloid to those atoms.", "The remaining notes are on the crystal's structure and ground state.", "r²SCAN puts Eu's filled 4f levels too high, which narrows the gap of a compound of divalent Eu or closes it, and its volume can be 5% too small. It also binds trivalent Eu too weakly, by about 0.6 eV for each Eu atom beyond its usual error, in our test against measurement.", "Beside the open 4f shell of trivalent Ce, Eu or Yb, the gap in r²SCAN usually opens at the 4f levels, and was 4 to 8 times too narrow in our tests on five oxides.", "r²SCAN can choose the wrong magnetic order, or give one to a crystal that really has none."], "caution": "The crystal's structure or ground state is in some doubt; see the notes after the results.", "values": {"mean_charges_e": {"K": 0.89, "Eu": 2.21, "Mo": 2.74, "O": -1.07}, "charges_of_unlike_sites_e": {"O1": -1.2, "O2": -0.94, "O3": -1.15, "O4": -0.97, "O5": -1.05, "O6": -1.11, "O7": -0.99, "O8": -1.16}, "mean_basin_volumes_Å3": {"K": 18.9, "Eu": 14.7, "Mo": 10.0, "O": 15.0}}, "structure": {"cell": {"a": 5.313, "b": 6.917, "c": 10.684, "alpha": 75.92, "beta": 76.66, "gamma": 67.43}, "sites": [["K", "2i", 0.1175, 0.1941, 0.0555], ["Eu", "2i", 0.1217, 0.6858, 0.5629], ["Mo", "2i", 0.3641, 0.5619, 0.2156], ["Mo", "2i", 0.3862, 0.0699, 0.671], ["O", "2i", 0.1163, 0.5626, 0.3702], ["O", "2i", 0.1697, 0.0885, 0.8177], ["O", "2i", 0.2076, 0.014, 0.5657], ["O", "2i", 0.2501, 0.5025, 0.096], ["O", "2i", 0.303, 0.1432, 0.3039], ["O", "2i", 0.3052, 0.6295, 0.7528], ["O", "2i", 0.4108, 0.8039, 0.1542], ["O", "2i", 0.4584, 0.3125, 0.5887]], "relaxed_in": "r²SCAN", "starting_structure": "a calculated one from the Materials Project"}, "ground_state": {"method": "r²SCAN", "program": "our DFT code", "energy_above_hull_meV_per_atom": 0, "magnetic_order": "ferromagnetic", "kind_of_order_is_decided_in_this_method": false}, "notes_on_the_results": {"notes": ["The remaining notes are on the crystal's structure and ground state.", "Its Eu has a moment of about 6 μB, which marks it as trivalent, or nearly so. The real trivalent ion has no moment in its ground state, since its orbital moment, which is left out here, cancels its spin. r²SCAN also puts its one empty majority-spin 4f level at or just above the Fermi level, which closes any real gap or makes it far too narrow.", "The magnetic order is undecided, since the lowest states are too close to rank with confidence."]}, "run_times": {"this_property": ["Our DFT code, r²SCAN single point with Bader charges (24 atoms, 140 k-points, spin-polarised): 2.4 min on 16 vCPUs (AMD EPYC)."]}}